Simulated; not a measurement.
{"formula": "HfZrS4", "space_group": "C2/m", "property": "spin–orbit splittings at the band edges", "method": {"name": "r²SCAN with spin–orbit coupling", "program": "dft", "known_error": "In our tests on 11 semiconductors with no atom heavier than tellurium, r²SCAN's split-off energies were typically 5% under the measured ones (in Carrier and Wei, arXiv:cond-mat/0403409), while its gaps are usually too narrow, and its spin splittings have had only one test against measurement (Sakano et al., arXiv:1205.3005)."}, "notes": ["The bands, and so the gap, were made self-consistent with spin–orbit coupling, with no atom moved.", "The crystal has an inversion, which with time reversal keeps every level twofold, so no band's spins are split.", "Coordinates of k are in the reciprocal axes of the conventional cell.", "The remaining notes are on the crystal's structure and ground state.", "The gap in r²SCAN+rVV10 is typically 20 to 30% too narrow, by our tests."], "values": {"r²SCAN_gap_without_the_coupling_eV": 1.17, "r²SCAN_gap_with_the_coupling_eV": 1.16, "valence_top_at": "near k = (0.06, 0.06, −0.19)", "conduction_bottom_at": "zone-boundary point k = (1, 0, 0)", "valence_spin_splitting_meV": 0, "valence_spin_splitting_coefficient_α_eV_Å": 0, "conduction_spin_splitting_meV": 0, "conduction_spin_splitting_coefficient_α_eV_Å": 0}, "structure": {"cell": {"a": 12.184, "b": 3.655, "c": 6.333, "beta": 99.98}, "sites": [["Hf", "2a", 0, 0, 0], ["Zr", "2d", 0, 0.5, 0.5], ["S", "4i", 0.1201, 0, 0.3706], ["S", "4i", 0.3804, 0, 0.1241]], "relaxed_in": "r²SCAN+rVV10", "starting_structure": "a calculated one from the Alexandria database"}, "ground_state": {"method": "r²SCAN+rVV10", "program": "dft", "energy_above_hull_meV_per_atom": 8, "magnetic_order": "none"}, "notes_on_the_results": {"notes": ["Without the coupling, neither edge is a threefold level that lies clear of the other bands, so no split-off energy is given."]}, "run_times": {"this_property": ["r²SCAN single point, 2 runs (6 atoms): 7 s (80 k-points) and 9 s (270 k-points) on 4 vCPUs (AMD EPYC).", "r²SCAN single point with band energies, 2 runs (6 atoms, 80 k-points): 8 s (bands at 42 k-points) and 13 s (bands at 143 k-points) on 4 vCPUs (AMD EPYC).", "r²SCAN+SOC single point with band energies (6 atoms, 80 k-points, with a search for the band edges over many further k-points): 10 s on 16 vCPUs (AMD EPYC).", "Together these used 5.1 vCPU-minutes."]}}